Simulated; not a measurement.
{"formula": "Cu3CdTi4O12", "space_group": "Im-3", "property": "band gap", "method": {"name": "HSE06, without phonons or spin–orbit coupling", "program": "dft", "known_error": "In our tests on nine magnetic oxides of copper, HSE06's gap was always wider than the measured one, by 1.4 eV on average."}, "notes": ["Whether the gap is direct is judged in the zone of the magnetic cell, which is twice as large as the crystal's primitive cell and folds its bands.", "Excitations within a partly filled d shell can absorb light far below this gap.", "The remaining notes are on the crystal's structure and ground state.", "r²SCAN can choose the wrong magnetic order, or give one to a crystal that really has none."], "values": {"band_gap_eV": 3.22, "gap_type": "indirect", "least_direct_gap_eV": 3.35, "sizes_of_the_largest_moments_within_atomic_spheres_μB": {"Cu": 0.73}}, "structure": {"cell": {"a": 7.384}, "sites": [["Cu", "6b", 0, 0.5, 0.5], ["Cd", "2a", 0, 0, 0], ["Ti", "8c", 0.25, 0.25, 0.25], ["O", "24g", 0, 0.1782, 0.3047]], "relaxed_in": "r²SCAN", "starting_structure": "a measured one from the Crystallography Open Database"}, "ground_state": {"method": "r²SCAN", "program": "dft", "energy_above_hull_meV_per_atom": 32, "band_gap_eV": 1.22, "magnetic_order": "antiferromagnetic"}, "run_times": {"this_property": ["HSE06 single point with band energies (40 atoms, 3×3×3 k-mesh, bands at 3 k-points, spin-polarised): 65 s on 32 vCPUs (AMD EPYC)."]}}